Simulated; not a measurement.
{"formula": "Fe2TiGa", "space_group": "Fm-3m", "property": "optical response and colour of a metal", "method": {"name": "r²SCAN", "program": "dft", "known_error": "In our tests on 21 metals, its reflectance near 633 nm missed the measured one by 4 percentage points in the median, but by 19 to 28 in copper, TiN and AuAl₂, and in an earlier test by 38 in VN."}, "notes": ["The spectrum is that of independent particles, without local fields or spin–orbit coupling. The free electrons' damping isn't calculated, but taken as 0.1 eV. The transitions between bands are smeared by 0.1 eV, and their lifetimes, which would smooth peaks and dips, are left out.", "A reflectance is a flat surface's at normal incidence, and the colour is that of its mirror reflection in daylight. They and ε are means over polarisations. The film is free-standing and has that mean ε, and the sunlight is AM1.5G. The sphere is far smaller than the wavelength, and a value for a range is a mean over photon energy. The dip is the lowest clear local minimum from 390 to 750 nm, and its place is only rough.", "These are the figures of the magnetic order that is given, and can change much with that order. The plasma energy and colour can be far off if the moments are false.", "The lowest plasmon is taken as the first energy at which ε₁ rises through zero with an ε₂ under 2, or under 5 if that zero is sharp. The strongest peak of energy loss can lie far higher. Over 8 eV ε₁ often grazes zero, so the plasmon can be many eV wide, and another zero could have counted. Its energy hasn't been tested against measurement.", "The remaining notes are on the crystal's structure and ground state.", "r²SCAN puts the magnetic metals Cr, Fe and Co too low in energy beside many of their compounds, so one that has been made can seem unstable, most of all where that element is among its competing phases.", "r²SCAN can give a metal moments that are too large, or that the real one lacks, and can choose the wrong order."], "caution": "The crystal's structure or ground state is in some doubt; see the notes after the results.", "structure": {"cell": {"a": 5.962}, "sites": [["Fe", "8c", 0.25, 0.25, 0.25], ["Ti", "4a", 0, 0, 0], ["Ga", "4b", 0.5, 0.5, 0.5]], "relaxed_in": "r²SCAN", "starting_structure": "a measured one from the Crystallography Open Database"}, "values": {"unscreened_plasma_energy_of_free_electrons_eV": 4.17, "lowest_plasmon_eV": 16.04, "interband_onset_eV": null, "reflectance_percent": {"450 nm": 45, "550 nm": 52, "633 nm": 57, "650 nm": 57}, "permittivity_at_633_nm": {"ε1": 0.78, "ε2": 25}, "dip_in_reflectance": {"wavelength_nm": 450, "reflectance_percent": 45}, "interband_ε2": {"0.5 eV": 34, "0.75 eV": 36, "1 eV": 24, "1.25 eV": 24, "1.5 eV": 28, "2 eV": 24, "3 eV": 19, "5 eV": 9.7}, "colour_CIELAB": {"L*": 78, "a*": 2, "b*": 6, "C*": 6}, "sunlight_absorbed_by_an_opaque_piece_percent": 44, "daylight_through_a_10_nm_film_percent": 23, "absorption_of_a_small_sphere_in_water_um2_per_um3": {"400 to 700 nm": 13, "700 to 1350 nm": 5.0}, "mean_interband_ε2_from_800_to_2500_nm": 29}, "ground_state": {"method": "r²SCAN", "program": "dft", "energy_above_hull_meV_per_atom": 103, "magnetic_order": "ferrimagnetic"}, "notes_on_the_results": {"notes": ["The mean ε₁ first rises through zero at 1.05 eV, but with an ε₂ of 24 that is too damped to count as a plasmon. The lowest zero that is sharp, or has little loss, is the plasmon at 16.04 eV.", "Up to 8 eV, the mean ε₂ of the transitions between bands has local peaks of 30 at 1.4 eV and 19 at 3.1 eV. It is already over 1 at 0.3 eV, the lowest energy that is looked at, so no onset is given. A clear window, in which it stays under 1 just above the plasmon, is looked for only where the plasmon lies under 5 eV.", "The absorption of a small sphere of it in water has no strong, clear peak between 0.5 and 5 eV, but rises to 53 μm² per μm³ by 5 eV. The sphere's plasmon needs ε₁ near −3.5 and a small ε₂.", "The remaining notes are on the crystal's structure and ground state.", "Its volume ends 6% larger than in the measured structure from which it began, which is beyond the usual error."]}, "run_times": {"this_property": ["r²SCAN single point with independent-particle optics (4 atoms, 16×16×16 k-mesh, 33 empty bands, spin-polarised): 5.4 min on 4 vCPUs (AMD EPYC)."]}}